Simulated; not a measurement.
{"material": "amorphous Ti₀.₆Zn₀.₄O₁.₃₇N₀.₁₅ on GaN", "family": "amorphous insulators on GaN and silicon carbide", "design": {"channel": "GaN", "host": "Ti", "guest": "Zn", "share": 0.4, "nitrogen": 0.1}, "what": "one cell of amorphous Ti₀.₆Zn₀.₄O₁.₃₇N₀.₁₅", "formula": "Ti27Zn18N6O63", "method": "Quenched from the melt with the learned potential PET-MAD, which also gave the vibrations, and relaxed with its cell in r²SCAN (our DFT code). The gap with vibrations is from one snapshot, so its difference from the gap at rest is noisy. A gap is at Γ. It passes over one filled level for every 20 anions, and up to as many empty ones that are spread over fewer than ten atoms. The optical permittivity is from r²SCAN in VASP.", "check_against_measurements": {"summary": "Barriers for holes were compared with 18 photoemission values from three groups, mostly of simple oxides on GaN. A change of insulator within one group's values was 0.63 eV off, against 1.03 eV for predicting no change, but among the metal oxides alone it was hardly better than predicting no change. Barriers for electrons failed the same check (1.6 eV off, no better than no change), and oxynitrides, the interface's own dipole and the other properties are unchecked.", "properties": {"barrier for holes": {"bar": "missed, with an error in a change of 0.63 eV, where 0.5 was allowed and predicting no change gives 1.03", "least_change_taken_as_resolved": "0.65 eV"}}, "failed": {"barrier for electrons": "an error in a change of 1.63 eV, against a bar of 0.50 and 1.60 for predicting no change"}}, "known_limit": "Against 12 measured cases on GaN and SiC, ten of this method's conduction edges were within about 0.8 eV, as often high as low. MgO's was about 3 eV too low, and that of an oxide of Al and Ti 1.5 eV too high. So a change in the barrier for electrons between insulators was no better than predicting none.", "caveats": ["By our own rule, a cell is partly crystallised if its cations' strongest Bragg peak is over half a perfect crystal's. Glassy ones have 0.15 to 0.4 of it, and some lie between.", "The hybrid's gaps of these glasses can miss those of real films by about 2 eV either way. Silica's is 9.9 eV against a measured 8.9 (Afanas'ev and Stesmans, 2000), and MgO's barriers on GaN are 2.3 eV for holes and 0.1 for electrons, against a measured 1.2 and 2.8 (Supardan and colleagues, 2019)."], "quench_ps": 15.3, "partly_crystallised": false, "density_g_cm3": 4.149, "optical_permittivity_zz": 4.896, "gap_ev": {"r2scan": 2.791, "hse06": 3.758, "dielectric_dependent_pbe0": 4.113, "dielectric_dependent_pbe0_with_vibrations": 3.976}, "cations": {"Ti": {"anions_around": 5.222, "median_bond_angstrom": 1.912}, "Zn": {"anions_around": 4.0, "median_bond_angstrom": 2.002}}, "largest_force_left_ev_angstrom": 0.027, "structure_from_learned_potential": {"lattice_angstrom": [[11.302, 0.0, 0.0], [0.0, 11.302, 0.0], [0.0, 0.0, 11.302]], "sites_fractional": [["Zn", 0.6026, 0.5103, 0.6309], ["Ti", 0.6227, 0.8552, 0.2433], ["Ti", 0.0453, 0.4919, 0.838], ["Ti", 0.7528, 0.4275, 0.9734], ["Ti", 0.9669, 0.819, 0.6824], ["O", 0.1077, 0.448, 0.2454], ["O", 0.3491, 0.4481, 0.0891], ["O", 0.8999, 0.1096, 0.4288], ["Ti", 0.3274, 0.7482, 0.2839], ["O", 0.1857, 0.5386, 0.7457], ["O", 0.3535, 0.2479, 0.8993], ["O", 0.5399, 0.8745, 0.5963], ["Ti", 0.4998, 0.0507, 0.1136], ["O", 0.8179, 0.9913, 0.963], ["O", 0.73, 0.8862, 0.3645], ["O", 0.8442, 0.2856, 0.5687], ["O", 0.3166, 0.9173, 0.6925], ["O", 0.9381, 0.9676, 0.6225], ["O", 0.5673, 0.4567, 0.2396], ["Ti", 0.213, 0.9678, 0.0633], ["O", 0.1593, 0.6963, 0.2983], ["Zn", 0.4487, 0.8085, 0.7377], ["Ti", 0.5222, 0.5312, 0.8978], ["Ti", 0.2992, 0.2415, 0.4609], ["O", 0.0541, 0.1684, 0.6637], ["O", 0.6707, 0.573, 0.8763], ["Zn", 0.8022, 0.1515, 0.9376], ["O", 0.4899, 0.8803, 0.1099], ["O", 0.9631, 0.284, 0.2876], ["Ti", 0.9609, 0.2845, 0.7205], ["O", 0.2823, 0.8552, 0.9685], ["Zn", 0.8597, 0.4905, 0.5513], ["Ti", 0.7151, 0.2132, 0.6585], ["O", 0.3122, 0.8473, 0.4157], ["O", 0.3568, 0.0842, 0.4094], ["O", 0.5281, 0.6237, 0.0511], ["N", 0.3677, 0.6716, 0.5927], ["Zn", 0.2349, 0.6759, 0.9611], ["O", 0.7135, 0.2143, 0.3242], ["Zn", 0.6479, 0.2893, 0.1853], ["O", 0.5758, 0.3855, 0.9556], ["Ti", 0.341, 0.5778, 0.7254], ["O", 0.71, 0.8088, 0.1129], ["Ti", 0.509, 0.2291, 0.9251], ["Ti", 0.8107, 0.6463, 0.7983], ["N", 0.8166, 0.2276, 0.7877], ["O", 0.9651, 0.6501, 0.7543], ["O", 0.6084, 0.33, 0.5816], ["N", 0.172, 0.2713, 0.0915], ["Zn", 0.5008, 0.7405, 0.4906], ["Ti", 0.2345, 0.996, 0.3586], ["O", 0.5012, 0.7684, 0.3131], ["O", 0.5834, 0.5825, 0.4747], ["O", 0.3645, 0.3795, 0.5354], ["O", 0.5964, 0.0205, 0.2411], ["O", 0.1131, 0.565, 0.9749], ["Ti", 0.6668, 0.5326, 0.3478], ["Zn", 0.7141, 0.8966, 0.6231], ["O", 0.1447, 0.9861, 0.49], ["O", 0.387, 0.175, 0.6081], ["O", 0.5655, 0.2213, 0.7709], ["O", 0.8781, 0.4821, 0.8855], ["O", 0.7566, 0.5656, 0.6646], ["N", 0.0708, 0.3293, 0.8558], ["O", 0.7799, 0.434, 0.4005], ["Zn", 0.9445, 0.8817, 0.9484], ["O", 0.0497, 0.8697, 0.8135], ["O", 0.143, 0.0931, 0.2562], ["Ti", 0.8544, 0.7601, 0.3963], ["Ti", 0.0751, 0.5647, 0.3462], ["Ti", 0.468, 0.3105, 0.6552], ["O", 0.6968, 0.0694, 0.5838], ["O", 0.5483, 0.8261, 0.8817], ["O", 0.7669, 0.5207, 0.1011], ["O", 0.7625, 0.2823, 0.0462], ["O", 0.3373, 0.0634, 0.114], ["O", 0.0558, 0.8973, 0.0808], ["Ti", 0.0579, 0.8108, 0.2221], ["Zn", 0.1991, 0.9499, 0.8062], ["Ti", 0.4513, 0.7667, 0.0002], ["Zn", 0.6922, 0.8934, 0.929], ["O", 0.0855, 0.7597, 0.5914], ["O", 0.2992, 0.2961, 0.3094], ["O", 0.9367, 0.6086, 0.43], ["Zn", 0.2463, 0.806, 0.5722], ["N", 0.4704, 0.4671, 0.7425], ["O", 0.8595, 0.718, 0.9653], ["O", 0.3357, 0.6908, 0.1225], ["O", 0.9738, 0.8641, 0.3432], ["O", 0.9564, 0.6866, 0.1909], ["O", 0.2272, 0.8833, 0.2184], ["Ti", 0.017, 0.0751, 0.5363], ["Ti", 0.8462, 0.2679, 0.3935], ["Ti", 0.4351, 0.5445, 0.1718], ["Zn", 0.3343, 0.5363, 0.478], ["O", 0.1604, 0.5233, 0.4714], ["O", 0.7377, 0.6709, 0.2953], ["O", 0.8299, 0.7832, 0.5459], ["O", 0.363, 0.5862, 0.3174], ["N", 0.3854, 0.6572, 0.8653], ["O", 0.1664, 0.0676, 0.9321], ["O", 0.9862, 0.4416, 0.6646], ["Ti", 0.8127, 0.6776, 0.1106], ["Ti", 0.1858, 0.233, 0.9353], ["O", 0.1411, 0.2272, 0.449], ["O", 0.5037, 0.2259, 0.1133], ["Ti", 0.1224, 0.2556, 0.2713], ["Zn", 0.1608, 0.446, 0.0844], ["Zn", 0.4261, 0.0113, 0.5811], ["Zn", 0.3419, 0.2708, 0.1448], ["Zn", 0.7296, 0.0527, 0.4035], ["Zn", 0.0832, 0.5859, 0.6101], ["O", 0.5596, 0.0743, 0.9629], ["O", 0.787, 0.8077, 0.7634]]}, "structure_after_r2scan": {"lattice_angstrom": [[11.137, 0.346, -0.148], [0.346, 11.252, 0.159], [-0.148, 0.159, 11.388]], "sites_fractional": [["Zn", 0.6029, 0.506, 0.6339], ["Ti", 0.6191, 0.8439, 0.2459], ["Ti", 0.0501, 0.4933, 0.8303], ["Ti", 0.7623, 0.4291, 0.9764], ["Ti", 0.9669, 0.8062, 0.6772], ["O", 0.0979, 0.4548, 0.2305], ["O", 0.3503, 0.4557, 0.0906], ["O", 0.896, 0.0926, 0.4161], ["Ti", 0.3248, 0.7476, 0.2894], ["O", 0.1867, 0.5337, 0.7331], ["O", 0.3614, 0.2474, 0.8991], ["O", 0.5323, 0.8684, 0.6072], ["Ti", 0.4929, 0.0494, 0.1199], ["O", 0.8189, 0.9886, 0.948], ["O", 0.7184, 0.8828, 0.3745], ["O", 0.8754, 0.2418, 0.5692], ["O", 0.2984, 0.9223, 0.6907], ["O", 0.9452, 0.9666, 0.6366], ["O", 0.5771, 0.4596, 0.2401], ["Ti", 0.2053, 0.969, 0.0602], ["O", 0.1592, 0.6988, 0.3053], ["Zn", 0.4399, 0.8164, 0.7498], ["Ti", 0.5214, 0.5328, 0.8996], ["Ti", 0.2951, 0.2436, 0.4687], ["O", 0.0796, 0.1399, 0.6836], ["O", 0.6714, 0.5719, 0.8781], ["Zn", 0.8189, 0.1524, 0.9405], ["O", 0.4954, 0.8793, 0.1105], ["O", 0.9575, 0.2895, 0.2868], ["Ti", 0.9805, 0.2735, 0.7205], ["O", 0.2805, 0.8593, 0.972], ["Zn", 0.8578, 0.5021, 0.5536], ["Ti", 0.7315, 0.203, 0.6618], ["O", 0.3135, 0.8516, 0.4176], ["O", 0.3499, 0.0823, 0.4251], ["O", 0.5254, 0.623, 0.0455], ["N", 0.3626, 0.6663, 0.5832], ["Zn", 0.1939, 0.7202, 0.8916], ["O", 0.7085, 0.2191, 0.3243], ["Zn", 0.6493, 0.2952, 0.1792], ["O", 0.581, 0.3859, 0.9609], ["Ti", 0.3409, 0.5797, 0.7203], ["O", 0.718, 0.8148, 0.1159], ["Ti", 0.5191, 0.2285, 0.929], ["Ti", 0.8079, 0.646, 0.8017], ["N", 0.8369, 0.2293, 0.7895], ["O", 0.9648, 0.6427, 0.7502], ["O", 0.6239, 0.3252, 0.5898], ["N", 0.1752, 0.2822, 0.0931], ["Zn", 0.4947, 0.7422, 0.4962], ["Ti", 0.2267, 0.0015, 0.3634], ["O", 0.5005, 0.7633, 0.3175], ["O", 0.5875, 0.5803, 0.4753], ["O", 0.3746, 0.3769, 0.5347], ["O", 0.5852, 0.0149, 0.2527], ["O", 0.1201, 0.5756, 0.9519], ["Ti", 0.6709, 0.5334, 0.3514], ["Zn", 0.7057, 0.8942, 0.6272], ["O", 0.1298, 0.9837, 0.4867], ["O", 0.391, 0.1762, 0.6201], ["O", 0.5814, 0.2156, 0.7793], ["O", 0.8858, 0.4793, 0.8886], ["O", 0.7521, 0.5707, 0.6684], ["N", 0.0857, 0.3272, 0.8487], ["O", 0.7848, 0.4275, 0.417], ["Zn", 0.9432, 0.8691, 0.9364], ["O", 0.07, 0.8433, 0.8169], ["O", 0.1383, 0.1043, 0.2561], ["Ti", 0.8512, 0.7656, 0.3982], ["Ti", 0.0695, 0.5665, 0.3347], ["Ti", 0.4766, 0.3059, 0.6585], ["O", 0.6988, 0.0653, 0.5856], ["O", 0.543, 0.8317, 0.8911], ["O", 0.7758, 0.5189, 0.1032], ["O", 0.7728, 0.279, 0.0478], ["O", 0.3285, 0.0637, 0.1103], ["O", 0.0507, 0.8945, 0.0745], ["Ti", 0.0551, 0.8156, 0.2207], ["Zn", 0.1591, 0.9949, 0.7718], ["Ti", 0.4389, 0.7708, 0.9994], ["Zn", 0.6752, 0.9131, 0.9491], ["O", 0.0838, 0.7483, 0.5858], ["O", 0.2943, 0.2957, 0.3145], ["O", 0.9355, 0.6086, 0.4314], ["Zn", 0.2403, 0.8094, 0.5708], ["N", 0.4743, 0.4639, 0.7454], ["O", 0.8639, 0.7107, 0.9656], ["O", 0.3451, 0.704, 0.1342], ["O", 0.9607, 0.8659, 0.3343], ["O", 0.9631, 0.6828, 0.1942], ["O", 0.2173, 0.891, 0.2235], ["Ti", 0.0047, 0.0775, 0.5426], ["Ti", 0.8481, 0.2582, 0.3922], ["Ti", 0.4361, 0.5507, 0.1712], ["Zn", 0.3345, 0.5342, 0.4746], ["O", 0.1607, 0.5073, 0.4563], ["O", 0.7363, 0.6739, 0.2956], ["O", 0.8368, 0.7871, 0.5504], ["O", 0.3665, 0.5818, 0.3173], ["N", 0.3772, 0.6688, 0.8547], ["O", 0.1535, 0.0734, 0.9313], ["O", 0.9867, 0.4328, 0.6574], ["Ti", 0.8183, 0.6758, 0.1108], ["Ti", 0.1958, 0.2324, 0.9427], ["O", 0.1365, 0.232, 0.4567], ["O", 0.505, 0.2249, 0.1152], ["Ti", 0.1217, 0.2661, 0.2665], ["Zn", 0.164, 0.4612, 0.0743], ["Zn", 0.4136, 0.0089, 0.5865], ["Zn", 0.3462, 0.2842, 0.1537], ["Zn", 0.7153, 0.0537, 0.3985], ["Zn", 0.0851, 0.5709, 0.5921], ["O", 0.5662, 0.0698, 0.9743], ["O", 0.7912, 0.8061, 0.7626]]}, "run_times": ["r²SCAN and HSE06 on the channel's crystal in our DFT code (4 atoms): 11 s on 16 vCPUs (Intel Xeon).", "melt, quench and vibrations of the glass with PET-MAD, 6 runs (114 atoms): 2,360 to 2,569 s each on 4 vCPUs (AMD EPYC).", "r²SCAN relaxation of the glass in our DFT code, 6 runs (114 atoms): 377 to 679 s each on 16 vCPUs (Intel Xeon).", "levels of the glass in our DFT code, once with HSE06 and twice with dielectric-dependent PBE0, 6 runs (114 atoms): 500 to 1,072 s each on 16 vCPUs (Intel Xeon).", "melt and quench of the insulator on the channel with PET-MAD, 10 runs (298 atoms): 1,181 to 2,015 s each on 16 vCPUs (AMD EPYC).", "r²SCAN relaxation of the stack in our DFT code, 10 runs (388 atoms): 506 to 1,009 s each on 16 vCPUs (Intel Xeon)."]}